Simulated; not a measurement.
{"step": "C6H6* → CHCHCHCHCHCH*", "abbreviations": {"C6H6": "benzene, C6H6"}, "face": "Co(0001)", "about": "Part of a network of reactions for the thermal atomic layer deposition of Co on itself. The slab was cut from the crystal at rev-vdW-DF2's lattice (a = 2.478, c = 4.003 Å), and is 6.0 Å thick, with its lowest 50% of atoms held. It's a magnet in rev-vdW-DF2, with up to 1.7 μB on an atom, and the learned potentials that proposed its structures take no spin. In rev-vdW-DF2's tests of this slab with Cl, CO and an adatom, a finer k-mesh than the energies' moved an energy of adsorption by up to 0.02 eV (1.2%), a wider cell (where the site was the same) by 0.01 eV (0.7%), and more held layers by 0.02 eV (0.9%), where the percentages are of those energies' mean size. r²SCAN+rVV10 makes the clean slab a stronger magnet than rev-vdW-DF2 does (1.80 μB an atom against 1.67), and can stand apart on it: counted from CH₄ and H₂, it puts a C atom 0.67 eV higher, against at most 0.13 on the pure metals without spin.", "method": "Plane-wave PAW DFT in our DFT code. rev-vdW-DF2 made the structures and vibrations, from starts that learned potentials proposed, and r²SCAN+rVV10, optB88-vdW and RPBE are single points on those structures. optB88-vdW is close kin to rev-vdW-DF2, so their agreement shows little, and RPBE has no dispersion, so it binds large fragments too weakly. A star marks what is adsorbed. Each fragment is alone in its cell on a clean face, where a film that grows is crowded and rough. Energies are electronic, with no zero-point energy unless they say so. The slab is Co64, with its lowest 32 atoms held, in a cell of 0.85 nm² by 22.5 Å, with a dipole correction. Its k-mesh is 2×2 shifted for structures and 3×3 shifted for energies, which are extrapolated from a Gaussian smearing of 0.2 eV. Each energy had a search for lower electronic states. rev-vdW-DF2's also tested for a magnet, and the other methods have spin only where it found one. Wavenumbers are with the slab held still, so by the reduced mass the stretch of a bond to one of its atoms is too low, by up to about half where that atom is much the lighter. Reactants and products are each at their lowest found, and apart, from runs that aren't among those timed here. Free molecules and solids were relaxed in rev-vdW-DF2 too, in cells and meshes of their own, and each method has one cutoff for them and the slab. Atoms count as bonded within 1.22 times the sum of their covalent radii plus 0.1 Å, and hollows of different stacking aren't told apart.", "search": "The learned potential PET-MAD began 18 scans and 40 guesses with the bonds half made, and refined the lowest, which it also tried at 24 other places. Another learned potential climbed from 32 copies of the lowest tops. DFT tried 3 of the lowest paths, and a lower one may exist. Moves between sites and conformers are taken to be faster than the step. One calculator jumped between all these structures, which is the likely cause of any warning on its trajectory's energy.", "known_errors": ["Against 15 barriers of small molecules on Ru, Rh, Ir and NiAl, derived from measurements (three are those of functionals that match molecular beams, one of them RPBE), the mean absolute error was 0.41 eV (46% of the mean size) in rev-vdW-DF2, 0.50 (55%) in r²SCAN+rVV10, 0.35 (39%) in optB88-vdW and 0.16 (18%) in RPBE. On average rev-vdW-DF2 put the 7 from the gas 0.56 eV (77%) too low, the 5 splittings on the surface 0.29 eV (31%) too low and the 3 recombinations 0.28 eV (22%) too high. In rev-vdW-DF2, 29 differences between them of over 0.2 eV (0.87 on average) were 58% off, and 86% had the right sign. So rev-vdW-DF2 missed our pass mark (0.2 eV and 25%, with differences under 50% off and 85% right in sign). RPBE met it. Trends between faces are barely tested. No measured case had a halogen, a precursor or a large ligand, or was on Mo or a silicide.", "A random 162 steps were searched again on PET-MAD alone, about three times as hard and from another seed. In rev-vdW-DF2 its top was over 0.1 eV lower (about 14% of a typical barrier) in 24, and that much higher in 11. Only 10 of the lower ones were converged saddles that lead to the products, and those were at most 0.5 eV lower.", "As a test of the program alone, VASP made r²SCAN+rVV10 single points on the same structures for 1099 steps of smaller fragments without spin. Its barriers differed from our DFT code's by a mean 0.004 eV (0.6% of their mean size), and by at most 0.03."], "outcome": "The top is a saddle that was converged on DFT's forces, with a negative curvature along its mode. DFT relaxations from its two sides gave the structures before and after it. Those could stop at 0.05 eV/Å, so either may be a shelf and no true minimum.", "top_above_the_reactants_eV": {"rev-vdW-DF2": 0.94, "r²SCAN+rVV10": 1.0, "optB88-vdW": 0.99, "RPBE": 1.01, "range": "0.07 eV, 7% of their mean size (0.06 eV without RPBE)"}, "top_above_the_free_molecule_eV": {"rev-vdW-DF2": -0.69, "r²SCAN+rVV10": -0.61, "optB88-vdW": -0.43, "RPBE": 1.26, "range": "1.95 eV, 261% of their mean size (0.26 eV without RPBE)", "signs": "differ, but only by RPBE's"}, "reaction_energy_eV": {"rev-vdW-DF2": 0.56, "r²SCAN+rVV10": 0.68, "optB88-vdW": 0.63, "RPBE": 0.7, "range": "0.14 eV, 22% of their mean size (0.12 eV without RPBE)", "signs": "agree"}, "rates": {"about": "By transition-state theory, at kT/h over the highest in free energy of the top and the two sides, with no tunnelling, diffusion or count of equivalent paths. Where two fragments meet, a constant is per site, and is to be multiplied by both coverages. The adsorbate's atoms vibrate harmonically on a rigid slab, with imaginary modes and those under 50 cm⁻¹ raised to that, which understates the entropy of what is loosely bound.", "°C": [200, 300, 400], "forward": {"rev-vdW-DF2_zero_point_change_to_the_top_eV": -0.07, "rev-vdW-DF2_prefactor_over_the_top_at_300_°C_per_s": "1.4e+12", "log10_rate_constant_per_s": {"rev-vdW-DF2": [2.9, 4.6, 5.7], "r²SCAN+rVV10": [2.2, 4.0, 5.2], "optB88-vdW": [2.4, 4.1, 5.3], "RPBE": [2.1, 3.9, 5.1], "range": [0.8, 0.7, 0.6], "range_without_RPBE": [0.7, 0.6, 0.5]}}, "backward": {"rev-vdW-DF2_zero_point_change_to_the_top_eV": 0.01, "rev-vdW-DF2_prefactor_over_the_top_at_300_°C_per_s": "1.1e+13", "log10_rate_constant_per_s": {"rev-vdW-DF2": [8.8, 9.6, 10.1], "r²SCAN+rVV10": [9.5, 10.1, 10.6], "optB88-vdW": [9.1, 9.8, 10.3], "RPBE": [9.6, 10.2, 10.6], "range": [0.8, 0.6, 0.5], "range_without_RPBE": [0.7, 0.5, 0.5]}}, "from_the_gas": {"about": "Of an ideal gas that is trapped at every collision, and then either leaves or takes this step, on 15 sites a nm².", "collisions_per_site_and_s_at_10_Pa": [9100.0, 8300.0, 7700.0], "log10_chance_per_collision": {"rev-vdW-DF2": [0.0, 0.0, 0.0], "r²SCAN+rVV10": [0.0, 0.0, 0.0], "optB88-vdW": [0.0, -0.1, -0.4], "RPBE": [-16.6, -14.4, -12.8], "range": [16.6, 14.4, 12.8], "range_without_RPBE": [0.0, 0.1, 0.4]}}}, "in_rev-vdW-DF2": {"apart": {"C6H6*": "C to 1 Co (×3)", "CHCHCHCHCHCH*": "C to 3 Co (×2); C to 1 Co (×4)"}, "along_the_path": {"before": {"eV_against_the_top_on_the_structures_mesh": -0.92, "parting_C9–C11_Å": 1.44, "bonded": "C to 1 Co (×3)"}, "top": {"eV_against_the_top_on_the_structures_mesh": 0.0, "parting_C9–C11_Å": 2.01, "bonded": "C to 1 Co (×4); C to 2 Co (×2)"}, "after": {"eV_against_the_top_on_the_structures_mesh": -0.39, "parting_C9–C11_Å": 2.72, "bonded": "C to 1 Co (×4); C to 3 Co (×2)"}}, "at_the_top": {"bonds_to_the_slab_Å": {"C1–Co(s)": [2.08], "C3–Co(s)": [2.08], "C5–Co(s)": [2.09], "C7–Co(s)": [2.09], "C9–Co(s)": [1.91, 2.19], "C11–Co(s)": [1.92, 2.19]}, "own_bonds_Å": {"C1–C3": 1.45, "C3–C5": 1.45, "C5–C7": 1.45, "C7–C9": 1.43, "C1–C11": 1.43}, "bader_charge_e": -0.8, "bader_charges_e": {"C1": -0.1, "C3": -0.13, "C5": -0.13, "C7": -0.1, "C9": -0.29, "C11": -0.29}, "work_function_eV": {"clean": 5.21, "with_it": 4.07}, "d_band_centre_of_the_bonded_atoms_when_clean_eV": -1.39, "moment_of_the_cell_μB": {"clean": 106.89, "with_it": 104.45}, "largest_move_of_a_slab_atom_Å": 0.12, "wavenumbers_cm-1": "363i 96 126 172 278 338 381 396 473 483 544 580 740 753 785 806 844 854 867 931 960 1043 1093 1118 1188 1195 1332 1337 1370 1388 2890 2895 2988 3000 3014 3019", "structure_Å": "C1 0.00 0.00 2.08; H2 0.01 -0.84 2.78; C3 1.22 0.78 1.97; H4 2.13 0.30 2.34; C5 1.22 2.23 1.98; H6 2.13 2.71 2.36; C7 0.00 3.01 2.10; H8 0.01 3.85 2.80; C9 -1.24 2.51 1.62; H10 -2.14 2.87 2.15; C11 -1.25 0.50 1.61; H12 -2.15 0.15 2.15; Co(s) -0.15 -0.65 0.11; Co(s) 1.23 1.51 0.02; Co(s) -0.14 3.66 0.12; Co(s) -1.40 1.52 -0.01"}}, "notes": ["In RPBE the reactant lies above the free molecule at this structure, so that method's rates here mean little.", "No barrier was sought between the gas and its adsorbed state."], "run_times": ["a search for a fragment's poses with the learned potential PET-MAD (76 atoms): 508 s on 16 vCPUs (AMD EPYC).", "a search for a step's saddles with the learned potential PET-MAD (76 atoms): 404 s on 16 vCPUs (AMD EPYC).", "rev-vdW-DF2 search for a saddle and its ends in our DFT code, with the learned potential PET-MAD choosing the steps (76 atoms): 1,164 s on 16 vCPUs (AMD EPYC).", "rev-vdW-DF2 relaxation of a slab in our DFT code (64 atoms): 82 s on 16 vCPUs (Intel Xeon).", "rev-vdW-DF2 single point on a slab in our DFT code, with a search for lower electronic states, 3 runs (64 to 76 atoms): 138 to 294 s each on 16 vCPUs (AMD EPYC, Intel Xeon).", "r²SCAN+rVV10 single point on a slab in our DFT code, with a search for lower electronic states, 2 runs (64 to 76 atoms): 241 to 291 s each on 16 vCPUs (AMD EPYC).", "optB88-vdW single point on a slab in our DFT code, with a search for lower electronic states, 2 runs (64 to 76 atoms): 277 to 833 s each on 16 vCPUs (Intel Xeon).", "RPBE single point on a slab in our DFT code, with a search for lower electronic states, 2 runs (64 to 76 atoms): 124 to 156 s each on 16 vCPUs (AMD EPYC).", "searches for saddles and their ends with a learned potential, and not DFT (76 atoms): 21 s on one shared H100.", "rev-vdW-DF2 force constants of an adsorbate by finite differences in our DFT code, 2 runs (76 atoms): 816 to 1,008 s each on 16 vCPUs (AMD EPYC, Intel Xeon)."]}